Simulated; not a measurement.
{"film": "amorphous In–Zn oxide (In:Zn = 1:3)", "defect": "one added H", "method": "Plane-wave PAW DFT in VASP 6.6.1, with the potentials In_d, Ga_d_GW, Zn, O and H, at 450 eV, in a periodic amorphous cell of about 72 metal atoms, made self-consistent at the one k-point (¼, ¼, ¼). Each run begins with a rough one in PBEsol, which in a charged cell gives a BRMIX warning, as it starts from neutral atoms. Every run is a single point at a structure that r²SCAN relaxed in our DFT code, in a cell that a learned potential had quenched. A defect's structure is a minimum from a search about one site. It needn't be the lowest there, nor its charge the stable one. The cell has one defect for about 100 O, and a uniform background cancels any charge. Its O are matched to the perfect film's by the least movement, which also names any vacant site, and a distance from the defect is from the nearest of that site and its H. r²SCAN and LAK are meta-GGAs, and HSE06 is a screened hybrid. A shift is a core electron's binding energy, as XPS sees it, less its element's mean in the perfect cell. An initial-state shift has no hole, and is that of the depth of r²SCAN's 1s level, for the metals too. A shift with the hole comes from the cost in total energy of taking an electron from one atom's O 1s, In 3d, Ga 2p or Zn 2p shell and out of the cell, while the valence electrons relax, without spin, and the atoms and the other core electrons are held. That cost less the 1s level's depth is set against its mean over eight O, or two atoms of that metal, drawn at random from the perfect cell, and the difference is added to the initial-state shift. A defect's cell is aligned with the perfect one on the levels of the half of the atoms that lie furthest from the defect. The atoms described are any hydroxyl's O, the nearest metal to any H on metal and, where electrons are trapped, the nearby metal or pair of metals whose spheres gain most s electrons in r²SCAN. Beside an H, those must also match the metals that hold the electrons in our DFT code. If that leaves no O or no metal, the most changed one is added, which is that within 4 Å whose 1s level the defect moves most, up or down. In, Ga and Zn count as bonded to O within 2.65, 2.35 and 2.5 Å, and to H within 2.45, 2.2 and 2.25, and H to O within 1.3.", "film's_making": "The film is modelled by 7 cubic, periodic and stoichiometric cells of 153 atoms, with no surface and no hydrogen of their own. A learned potential cooled each from a melt, at 30 K/ps from 1,900 to 700 K, at no pressure. Most compositions were cooled more slowly, but those like this one then tend to crystallise. 3 more of this film's cells were dropped for beginning to crystallise. r²SCAN relaxed the cells to zero pressure, though a cube keeps a shear stress of about 1 GPa, and aged them: it put a vacancy (neutral, and +2) or a proton at each O, or a hydride beside each metal atom, relaxed, undid that and relaxed again, and kept any form that was over 0.04 eV lower with no O–O or metal–metal bond. A wider search can still find lower ones. A sputtered or ALD film isn't made so, and its structure may differ.", "known_errors": "An initial-state shift can have the wrong sign beside a defect: in our first 450 or so defects, r²SCAN's hole added 0.4 to 1.0 eV at a hydroxyl, and took 0.3 to 1.0 eV from a metal with trapped electrons, 0.2 ± 0.1 from a hydride's metal and 0.1 ± 0.2 from an O beside a vacancy. Beside a charged defect that was alone, with no free carriers, the shifts would be roughly 0.2 eV higher for each positive charge and lower for each negative one, which can be 100% of them, and that isn't added. The few drawn atoms leave the zero of the shifts with a hole unsure by about 0.04 eV, or 8% of a shift of 0.5 eV. In five defects' cells, a cutoff of 600 eV or four k-points moved r²SCAN's shifts by at most 0.01 eV, or 2% of their mean size. Between gases, such shifts were within about 5% of those of PySCF with all electrons, though each metal had only two or three gases. No larger cell was tried, and no second code has repeated a film.", "lab_check": "Against hydroxyls' measured O 1s shifts in eight crystalline hydroxides and oxyhydroxides, r²SCAN's were 14% (0.16 eV) off on average, mostly too small, which passes our bar of 25%. LAK's and HSE06's were 12% off. In amorphous InGaZnO₄, ZnGa₂O₄ and ZnAl₂O₄, seven separations of O 1s from a metal's line, less the same in that metal's own oxide, were 92% (0.23 eV) off in r²SCAN, which misses that bar, though the sources themselves scatter by 0.1 to 0.3 eV. The shifts of metal–metal bonds in GaSe and InSe had the right sign and were 33% too small, but are too few for a test. No shift at a vacancy or a hydride was checked.", "series": "XPS shifts: added H atoms in amorphous In–Zn oxide (In:Zn = 1:3)", "cell": {"name": "cell 1, site 94", "atoms_with_no_defect": "In18 Zn54 O81", "side_Å": 12.35, "film's_density_g/cm³": 6.03}, "charge": "+1", "hydrogen_is": "a hydroxyl", "atoms_within_4_Å_of_the_defect_or_described_below,_by_their_numbers_in_this_cell,_xyz_in_Å": "H 153: 0.00 0.00 0.00; O 130: 0.25 0.32 0.93; O 114: -0.41 -0.58 -1.43; Zn 31: -1.13 -0.65 1.94; In 7: 2.29 -0.18 0.94; O 94: 2.15 1.09 -0.85; O 146: -0.85 2.41 -0.72; Zn 46: 1.34 -1.05 -2.04; Zn 35: -1.07 1.08 -2.21; O 128: 1.90 -1.89 -0.31; Zn 20: -1.83 1.91 0.87; In 11: 1.14 2.68 0.01; O 82: -2.77 0.13 1.09; Zn 26: 0.31 -3.01 -0.01; O 72: -0.93 -2.65 1.36; Zn 40: -1.71 -1.71 -2.20; O 127: -1.45 1.51 2.79; O 136: 2.82 2.31 1.50; O 122: 2.39 -0.50 3.16", "about_this_form": ["A wider search in r²SCAN has since found a lower form at this site and charge.", "The film doesn't go back once this defect is undone, so its changes include a lasting rearrangement."], "atoms": [{"line": "O 1s of atom 130", "is": "a hydroxyl's O", "neighbours_(and_how_many_O_each_metal_has)": "Zn at 1.97 Å (5 O), In at 2.10 Å (6 O); H at 1.011 Å", "from_the_defect_Å": 1.01, "in_the_perfect_film": "Zn at 1.98 Å (4 O), In at 2.10 Å (5 O), In at 2.13 Å (5 O), In at 2.40 Å (6 O)", "moved_from_there_Å": 0.54, "initial-state_shift_in_r²SCAN_eV": 0.16, "of_which_the_change_from_the_perfect_film_eV": 0.41, "shift_with_the_hole_eV": {"r²SCAN": 0.79, "LAK": 0.91, "HSE06": 0.78}}, {"line": "Zn 2p of atom 20", "is": "the most changed metal within 4 Å", "neighbours": "O at 1.93, 2.00, 2.03 and 2.08 Å; nearest metal Zn at 2.78 Å", "from_the_defect_Å": 2.78, "in_the_perfect_film": "O at 1.92, 2.01, 2.03 and 2.07 Å; nearest metal Zn at 2.74 Å", "moved_from_there_Å": 0.21, "initial-state_shift_in_r²SCAN_eV": -0.06, "of_which_the_change_from_the_perfect_film_eV": -0.29, "shift_with_the_hole_eV": {"r²SCAN": -0.1, "LAK": -0.11, "HSE06": -0.12}}], "other_atoms_within_4_Å": {"columns": "the atom (and its neighbours), its distance from the defect in Å, its initial-state shift in r²SCAN, and the change in that from the perfect film, in eV", "rows": ["O 114 (Zn3, was Zn4) 1.59 -0.31 -0.42", "Zn 31 (5 O, was 4 O) 2.34 -0.27 -0.02", "In 7 (6 O, was 5 O) 2.48 -0.12 0.19", "O 94 (In2Zn) 2.56 -0.62 0.04", "O 146 (In2Zn2) 2.66 0.09 -0.02", "Zn 46 (4 O) 2.66 -0.37 -0.05", "Zn 35 (4 O) 2.68 0.06 -0.13", "O 128 (InZn3) 2.70 0.27 -0.03", "In 11 (5 O, was 6 O) 2.91 0.05 0.20", "O 82 (Zn4) 2.98 -0.37 -0.26", "Zn 26 (3 O) 3.03 0.57 0.01", "O 72 (Zn4, was Zn3) 3.12 0.13 0.22", "Zn 40 (4 O) 3.27 -0.11 0.00", "O 127 (InZn3, was In2Zn2) 3.49 -0.65 -0.55", "O 136 (In3Zn2, was In2Zn2) 3.94 -0.12 -0.12", "O 122 (In2Zn2) 3.99 0.30 0.18"]}, "initial-state_shifts_in_r²SCAN_of_the_cell's_80_O_other_than_a_hydroxyl's": {"mean_change_from_the_perfect_film_of_the_9_within_4_Å_eV": -0.11, "greatest_eV": {"here": 0.52, "at_the_same_sites_in_the_perfect_film": 0.66}, "number_over_+0.8_eV": {"here": 0, "at_the_same_sites_in_the_perfect_film": 0}}, "rough_addition_to_the_shifts_beside_the_defect_if_it_were_alone,_with_no_background_or_free_carriers,_as_a_point_charge_in_the_film's_calculated_static_permittivity_eV": 0.2, "mean_seconds_for_one_hole_on_16_vCPUs,_with_the_last_two_starting_from_r²SCAN's_orbitals": {"the start in PBEsol": 207, "r²SCAN": 358, "LAK": 422, "HSE06": 2241}, "run_times": ["r²SCAN ground state, with core levels and field gradients, in VASP, 2 runs (153 to 154 atoms): 453 to 464 s each on 16 vCPUs (AMD EPYC, Intel Xeon).", "single points with a core hole in r²SCAN, then LAK, then HSE06, in VASP, 2 runs (154 atoms): 3,184 to 3,278 s each on 16 vCPUs (AMD EPYC).", "LAK ground state, with core levels and field gradients, in VASP (154 atoms): 562 s on 16 vCPUs (Intel Xeon).", "HSE06 ground state, with core levels and field gradients, in VASP (154 atoms): 2,061 s on 16 vCPUs (AMD EPYC)."]}